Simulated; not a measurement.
{"formula": "SrLaRh2Al4", "space_group": "Amm2", "property": "orbital make-up of the electronic states", "method": {"name": "r²SCAN, with Löwdin's projections of the states", "program": "our DFT code", "known_error": "In our tests on 61 crystals, our DFT code and VASP agreed within 0.05 eV on a centre and 1 point on a share nine times in ten, but another choice of orbitals often changes a share by 10 to 60% of itself, and typically moves a centre by 0.1 eV, or by 0.3 for an early metal's d and 0.7 for a metal's p."}, "notes": ["Our DFT code projects the states on free atoms' orbitals, made orthogonal by Löwdin's method, and our own script averages over energy, so counts and shares are approximate.", "A shell's centre is the mean energy of the middle 80% of its filled states, over all its element's atoms, and its marks are the means around their 10% and 90% points. Its count includes its share of the bonds, so a formally empty shell has one too.", "Energies are from the Fermi level, and states are counted down to −12 eV, or −17 for La 5d and Al 3p. A shell may have gaps between its marks, so its centre is a mean and needn't be a level. Weight in a distant band can pull a mark far out, and the centre too.", "Densities of states are of both spins, and are converged to about 5%, except beside narrow peaks and in dips. Those at the Fermi level are averaged over about 0.1 eV, so beside a steep edge they take in its tail.", "The rest of the states lies in shells that aren't named, such as most elements' outer s, or in no orbital, as between the atoms. Most metals' empty p shells aren't projected on, so their neighbours' counts and shares take in part of that weight.", "The empty d shell of Sr is projected on for the shares, and not for the counts.", "The d shells of Sr and La are wide enough to take in part of the neighbours' states, so their weight in the filled states and at the Fermi level can be too high.", "The f shell of La is empty in the free atom, so its count is mixed in from other states, and its weight in the filled states and at the Fermi level depends much on the projection."], "structure": {"cell": {"a": 7.329, "b": 4.234, "c": 10.918}, "sites": [["Sr", "2a", 0, 0, 0], ["La", "2b", 0.5, 0, 0.0992], ["Rh", "2a", 0, 0, 0.2679], ["Rh", "2b", 0.5, 0, 0.8396], ["Al", "4c", 0.1898, 0, 0.7281], ["Al", "4c", 0.3089, 0, 0.3726]], "relaxed_in": "r²SCAN", "starting_structure": "a calculated one from the Open Quantum Materials Database"}, "values": {"filled_shells": {"La 5d": {"electrons_per_atom": 2.1, "centre_eV": -2.25, "lower_mark_eV": -5.6, "upper_mark_eV": -0.3}, "La 4f": {"electrons_per_atom": 0.2, "centre_eV": -1.6, "lower_mark_eV": -3.9, "upper_mark_eV": -0.2}, "Rh 4d": {"electrons_per_atom": 8.6, "centre_eV": -2.73, "lower_mark_eV": -4.3, "upper_mark_eV": -1.3}, "Al 3p": {"electrons_per_atom": 2.2, "centre_eV": -2.68, "lower_mark_eV": -6.0, "upper_mark_eV": -0.5}}, "states_at_the_fermi_level_per_eV_per_atom": 0.46, "mean_states_per_eV_per_atom_in_ranges_from_the_fermi_level": {"−1.5 to 0 eV": 0.58, "−0.3 to 0 eV": 0.47, "0 to 0.3 eV": 0.47, "0 to 1.5 eV": 0.42}, "shares_at_the_fermi_level_percent": {"Al 3p": 42, "Rh 4d": 18, "La 5d": 17, "Sr 4d": 9, "La 4f": 2, "the rest": 12}, "states_at_the_fermi_level_per_eV_per_atom_of_its_element": {"Sr 4d": 0.32, "La 5d": 0.64, "La 4f": 0.075, "Rh 4d": 0.34, "Al 3p": 0.38}}, "ground_state": {"method": "r²SCAN", "program": "our DFT code", "energy_above_hull_meV_per_atom": 40, "magnetic_order": "none"}, "notes_on_the_results": {"notes": ["Within 1.5 eV of the Fermi level the density of states, per eV and atom and averaged over about 0.1 eV, is highest (0.76) at −1.15 eV. Within 1.5 eV of the Fermi level it is lowest (0.22) at +1.20 eV."]}, "run_times": {"this_property": ["Our DFT code, r²SCAN single point with density of states, 2 runs (8 atoms, 405 k-points, 2,601-point k-mesh for the density of states): 37 to 46 s each on 16 vCPUs (AMD EPYC).", "Of these, the runs added for the analysis of the shells (methods run: r²SCAN) used 12 vCPU-minutes.", "Of these, the runs added for the analysis of the Fermi level (methods run: r²SCAN) used 9.9 vCPU-minutes.", "A calculation may also rest on runs that weren't added for it."]}}